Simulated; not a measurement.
{"formula": "CaLaCuAl7", "space_group": "P4mm", "property": "Bader charges", "method": {"name": "r²SCAN, with Bader's analysis of the density", "program": "our DFT code", "known_error": "In our tests on over 100 crystals, our DFT code's and VASP's mean charges of an element differed by 0.01 e in the median, and by about 0.3 e at most, in perchlorates, where our DFT code's match a calculation with all the electrons."}, "notes": ["Sites are numbered by element in the order of the structure's list, and are given only where an element's atoms differ by 0.05 e or more.", "A Bader charge is not an oxidation state: in a salt it's usually smaller, and in an alloy it also counts how the atoms share the space.", "Our own script averages the atoms' charges, and gives any maximum of the density on a bond between two like atoms of a non-metal or metalloid to those atoms.", "Electrons between the atoms, as in an electride, count as an atom's unless the density has a maximum there."], "values": {"mean_charges_e": {"Ca": 1.37, "La": 1.3, "Cu": -2.27, "Al": -0.06}, "charges_of_unlike_sites_e": {"Al1": -0.73, "Al2": -1.0, "Al3": 0.05, "Al4": 0.77, "Al5": -0.12}, "mean_basin_volumes_Å3": {"Ca": 14.4, "La": 23.6, "Cu": 28.0, "Al": 19.2}}, "structure": {"cell": {"a": 4.257, "c": 11.062}, "sites": [["Ca", "1a", 0, 0, 0], ["La", "1b", 0.5, 0.5, 0.4904], ["Cu", "1b", 0.5, 0.5, 0.1194], ["Al", "1a", 0, 0, 0.3795], ["Al", "1a", 0, 0, 0.6104], ["Al", "1b", 0.5, 0.5, 0.9023], ["Al", "2c", 0.5, 0, 0.2329], ["Al", "2c", 0.5, 0, 0.7532]], "relaxed_in": "r²SCAN", "starting_structure": "a calculated one, made by putting other elements into a structure from the Materials Project or the Crystallography Open Database and relaxing it with the learned potential PET-OMat"}, "ground_state": {"method": "r²SCAN", "program": "our DFT code", "energy_above_hull_meV_per_atom": 3, "magnetic_order": "none"}, "run_times": {"this_property": ["Our DFT code, r²SCAN single point with Bader charges (10 atoms, 432 k-points): 28 s on 4 vCPUs (AMD EPYC)."]}}